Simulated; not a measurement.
{"formula": "C14H28CuN2O12S2", "space_group": "P-1", "property": "effective masses", "method": {"name": "r²SCAN+rVV10 without spin–orbit coupling or phonons, as the bare bands' conductivity masses, averaged over each edge's carriers at 300 K", "program": "The DFT code and BoltzTraP2 26.3.1"}, "notes": ["A carrier's mass is the harmonic mean over directions.", "The distance to the next band is the least at one k-point, among the states within 0.1 eV of the edge.", "A density-of-states mass is that of one band with both spins which would hold as many carriers.", "The moments are held in their order, which a real crystal may have lost at 300 K. Another order, even of nearly the same energy, can halve or double a heavy mass.", "Values are capped at 50 mₑ. A heavier mass is only rough, and the interpolation's noise can make it far too light.", "Coordinates of k are in the reciprocal axes of the conventional cell.", "The remaining notes are on the crystal's structure and ground state.", "r²SCAN binds monovalent Cu in oxides too weakly against divalent Cu and the metal, by about 0.1 eV for each Cu atom in our test against measurement. So it makes Cu₂O unstable against CuO and Cu, though the real one is stable.", "Without a U, the gap in r²SCAN+rVV10 of a compound with moments on an open d shell can be several times too narrow.", "r²SCAN+rVV10 can choose the wrong magnetic order, or give one to a crystal that really has none."], "caution": "Some of these results are doubtful; see the notes after them.", "values": {"electron_mass_mₑ": "over 50", "electron_masses_by_direction_mₑ": {"at 11° from the normal to the bc plane": "over 50", "at 8° from b": "over 50", "at 7° from the normal to the ab plane": "over 50"}, "electron_density_of_states_mass_mₑ": 15, "effective_density_of_conduction_states_at_300_K_per_cm3": 1.4e+21, "conduction_bottom_at": "zone-boundary point k = (0.5, 0.5, 0.5)", "distance_to_the_next_conduction_band_of_its_spin_eV": 2.58, "distance_to_the_conduction_bottom_of_the_other_spin_eV": 2.59, "hole_mass_mₑ": 5.0, "hole_masses_by_direction_mₑ": {"along [1−10]": 1.8, "at 2° from c": 22, "at 22° from [110]": "over 50"}, "hole_density_of_states_mass_mₑ": 6.4, "effective_density_of_valence_states_at_300_K_per_cm3": 4.1e+20, "valence_top_at": "zone-boundary point k = (0.5, 0.5, 0.5)", "distance_to_the_next_valence_band_of_its_spin_eV": 0.01, "distance_to_the_valence_top_of_the_other_spin_eV": 0.01}, "structure": {"cell": {"a": 6.485, "b": 8.125, "c": 11.021, "alpha": 79.02, "beta": 76.04, "gamma": 72.86}, "sites": [["N", "2i", 0.3257, 0.5855, 0.81], ["H", "2i", 0.002, 0.5728, 0.5827], ["H", "2i", 0.0828, 0.2134, 0.6048], ["H", "2i", 0.1707, 0.6701, 0.8314], ["H", "2i", 0.1564, 0.9826, 0.2974], ["H", "2i", 0.1586, 0.6801, 0.0918], ["H", "2i", 0.2445, 0.4203, 0.7161], ["H", "2i", 0.3014, 0.1387, 0.9021], ["H", "2i", 0.3511, 0.7747, 0.054], ["H", "2i", 0.3425, 0.4859, 0.8837], ["H", "2i", 0.3792, 0.9584, 0.8492], ["H", "2i", 0.4412, 0.6543, 0.8012], ["H", "2i", 0.4282, 0.2536, 0.4329], ["H", "2i", 0.4804, 0.9652, 0.385], ["H", "2i", 0.5219, 0.4314, 0.6716], ["Cu", "1a", 0, 0, 0], ["C", "2i", 0.0599, 0.778, 0.4335], ["C", "2i", 0.1078, 0.6578, 0.5378], ["C", "2i", 0.194, 0.8887, 0.3782], ["C", "2i", 0.2931, 0.6444, 0.5857], ["C", "2i", 0.3513, 0.5079, 0.6932], ["C", "2i", 0.3761, 0.8787, 0.4279], ["C", "2i", 0.4266, 0.7565, 0.5304], ["O", "2i", 0.0801, 0.1867, 0.1246], ["O", "2i", 0.14, 0.468, 0.122], ["O", "2i", 0.1897, 0.7941, 0.0773], ["O", "2i", 0.2481, 0.0554, 0.8711], ["O", "2i", 0.3768, 0.2742, 0.9718], ["O", "2i", 0.4013, 0.2062, 0.1922], ["S", "2i", 0.2459, 0.2854, 0.105]], "relaxed_in": "r²SCAN+rVV10", "starting_structure": "a measured one from the Crystallography Open Database"}, "ground_state": {"method": "r²SCAN+rVV10", "program": "dft", "energy_above_hull_meV_per_atom": 133, "magnetic_order": "ferromagnetic", "kind_of_order_is_decided_in_this_method": false}, "notes_on_the_results": {"notes": ["Electrons, whose edge lies at the zone-boundary point k = (0.5, 0.5, 0.5): 330 mₑ at 11° from the normal to the bc plane, 1100 at 8° from b and 5700 at 7° from the normal to the ab plane, with a harmonic mean of 730. Their density-of-states mass, that of one band with both spins which would hold as many carriers as all their valleys do, is 14.6 mₑ. At the edge's own wavevector, the next band of its spin lies 2.69 eV higher. Among the states within 0.1 eV of the edge, that vertical distance falls to about 2.58 eV. The other spin's edge lies about 2.59 eV higher.", "Holes, whose edge lies at the zone-boundary point k = (0.5, 0.5, 0.5): 1.84 mₑ along [1−10], 22.3 at 2° from c and 77 at 22° from [110], with a harmonic mean of 4.98. Their density-of-states mass, that of one band with both spins which would hold as many carriers as all their valleys do, is 6.44 mₑ. At the edge's own wavevector, the next band of its spin lies 0.14 eV lower. Among the states within 0.1 eV of the edge, that vertical distance falls to about 0.01 eV. The other spin's edge lies about 0.01 eV lower.", "The gap of these bands, 1.82 eV, is well under HSE06's, 3.51, but HSE06 can overstate the gaps of such compounds, so either may be the nearer.", "The remaining notes are on the crystal's structure and ground state.", "The magnetic order is undecided, since the lowest states are too close to rank with confidence."], "on_the_method": {"known_error": "We have no test on magnets or on crystals of molecules or on bands as narrow as its electrons' and holes', whose masses depend strongly on the functional, and whose real carriers often hop as small polarons."}}, "run_times": {"this_property": ["r²SCAN+rVV10 single point with band energies, 6 runs (59 atoms, 90 k-points, spin-polarised): from 64 s (bands at 296 k-points) to 3.0 min (bands at 320 k-points) on 16 vCPUs, summing to 9.7 min.", "BoltzTraP2, band interpolation and Boltzmann transport (59 atoms, 9 bands, 349 irreducible k-points): 6 s on 4 vCPUs (AMD EPYC).", "Together these used 2.6 vCPU-hours."]}}